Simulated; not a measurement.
{"formula": "Nb12Au3Al", "space_group": "Pmmm", "property": "Mössbauer parameters", "of": {"nucleus": "197Au"}, "method": {"name": "r²SCAN", "program": "dft", "known_error": "Those of linear gold(I) were 11 to 38% too small, and those of square-planar gold(III) up to 1.9 mm/s off, most of all where the measured one is near zero."}, "notes": ["Spin–orbit coupling is left out, which can move the gradients at and beside Au. In our tests it moved some heavy elements' by next to nothing, and Bi's in Bi₂Se₃ by over half.", "Where the asymmetry is near 1, the signs and Vzz's axis say little.", "The line was fitted to shifts from −1.47 to +2.45 mm/s, so one outside that range may be further off."], "caution": "Some of these results are doubtful; see the notes after them.", "structure": {"cell": {"a": 5.203, "b": 5.217, "c": 10.421}, "sites": [["Nb", "2i", 0.2479, 0, 0], ["Nb", "2j", 0.2536, 0, 0.5], ["Nb", "2r", 0, 0.5, 0.1218], ["Nb", "2r", 0, 0.5, 0.3707], ["Nb", "4v", 0.5, 0.2506, 0.2561], ["Au", "1f", 0.5, 0.5, 0], ["Au", "2q", 0, 0, 0.2481], ["Al", "1h", 0.5, 0.5, 0.5]], "relaxed_in": "r²SCAN", "starting_structure": "a guess, made by putting other elements into another crystal's structure, and relaxing or resizing it with learned potentials"}, "values": {"sites": {"Au1": {"isomer_shift_mm_per_s": null, "quadrupole_splitting_mm_per_s": -0.31, "Vzz_1e21_V_per_m2": -2.61, "asymmetry": 0.89, "Vzz_axis": "along a"}, "Au2": {"isomer_shift_mm_per_s": null, "quadrupole_splitting_mm_per_s": 0.03}}}, "ground_state": {"method": "r²SCAN", "program": "dft", "energy_above_hull_meV_per_atom": 6, "magnetic_order": "none"}, "notes_on_the_results": {"notes": ["The parameters are for atoms at rest. Velocities are for the γ ray of 77.3 keV. The splitting has the sign of eQVzz, for the ground level's tabulated quadrupole moment Q of +547 mb (Stone, IAEA, INDC(NDS)-0833, 2021). A site's number counts its element's sites in the structure's order.", "At Au1 the isomer shift comes out as +5.10 mm/s.", "At Au2 the isomer shift comes out as +5.18 mm/s.", "At Au2, a coarser mesh of k-points changes the quadrupole splitting by 0.01 mm/s.", "So its gradient, in 10²¹ V/m², isn't given as a value: Vzz = +0.30 along c and η = 0.10.", "By Löwdin's projections in the DFT code, Au1's d orbitals hold 9.41 electrons, and dxy + dx²−y² − (dxz + dyz)/2 − dz² is +0.01, with z along the axis of Vzz; Au2's d orbitals hold 9.39 electrons, and dxy + dx²−y² − (dxz + dyz)/2 − dz² is 0.00, with z along the axis of Vzz. These counts move charge from anions to cations, so they compare only between sites with like neighbours, and to about 0.03 electron. A positive imbalance makes Vzz more positive, but uneven p orbitals, which aren't counted, often outweigh it.", "The isomer shift is against a source in Pt, from the density at the nucleus by a straight line that is fitted to the measured shifts of 12 sites. It misses those by nearly a fifth of their range, so the shift isn't given as a value."]}, "run_times": {"this_property": ["r²SCAN single point with electric field gradients (16 atoms, 648 k-points): 99 s on 4 vCPUs (Intel Xeon).", "r²SCAN single point with electric field gradients on a coarser k-mesh as a check (16 atoms, 320 k-points): 21 s on 4 vCPUs (AMD EPYC).", "r²SCAN single point (16 atoms, 320 k-points): 22 s on 16 vCPUs (AMD EPYC).", "Together these used 14 vCPU-minutes."]}}